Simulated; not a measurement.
{"formula": "Ti2Zn3Ga", "space_group": "Pmm2", "property": "relaxed structure and formation energy", "method": {"name": "r²SCAN", "program": "dft", "known_error": "On alloys and other crystals with few anions or none in our tests, it missed measured formation enthalpies by 0.05 eV per atom and volumes by 1.5% on average. Its competing phases and elements may have used any of our builds. Put on one zero, their energies agreed within 0.13 meV per atom in nine of ten, but about one magnetic run in fifty ended in another state."}, "notes": ["A learned potential took the relaxation's first steps, and DFT finished it. No distortion of lower symmetry was looked for, except any that an order of spins or orbitals brings, so the crystal may be unstable against one.", "The hull is built from a list of measured and predicted phases of these elements, in the same method. Most of those were relaxed by a learned potential and then loosely by DFT, which in a few left the potential's cell as it was.", "In our tests the cohesive energies of 22 transition metals missed by 0.4 eV per atom on average, and a compound carries its elements' errors in proportion.", "The states at the Fermi level are averaged over about 0.1 eV.", "A label such as Ti1 counts that element's sites, in the structure's order.", "The formation energy is relative to ω-Ti (lower in r²SCAN than its usual form), hcp Zn and α-Ga.", "Our list of phases has no other structure of this formula, so none was compared."], "values": {"formation_energy_eV_per_atom": -0.316, "energy_above_hull_meV_per_atom": 43, "cohesive_energy_eV_per_atom": 3.09, "band_gap_eV": 0.0, "states_at_fermi_level_per_eV_per_atom": 0.54, "unenhanced_sommerfeld_coefficient_mJ_per_K2_per_mol_of_atoms": 1.28, "density_g_per_cm3": 6.68, "volume_Å3_per_atom": 14.97, "magnetic_order": "none", "dimensions_of_bonding": 3, "is_polar": true, "nearest_neighbours_Å": {"Zn–Zn": 2.41, "Zn–Ga": 2.45, "Ti–Ga": 2.82, "Ti–Zn": 2.82}, "neighbours": {"Ti1": "4 Ga at 2.82 Å, 8 Zn (4 at 2.84 and 4 at 2.86 Å) and 2 Ti at 2.93 Å", "Ti2": "10 Zn (4 at 2.82, 2 at 2.83 and 4 at 2.85 Å), 2 Ga at 2.83 Å and 2 Ti at 2.93 Å", "Zn1": "3 Zn (1 at 2.41 and 2 at 2.93 Å), 2 Ga at 2.45 Å and 6 Ti (4 at 2.82 and 2 at 2.84 Å)", "Zn2": "5 Zn (3 at 2.41 and 2 at 2.93 Å) and 6 Ti (2 at 2.84 and 4 at 2.85 Å)", "Zn3": "4 Zn (2 at 2.41 and 2 at 2.93 Å), 1 Ga at 2.45 Å and 6 Ti (2 at 2.83 and 4 at 2.86 Å)", "Ga": "3 Zn at 2.45 Å, 6 Ti (4 at 2.82 and 2 at 2.83 Å) and 2 Ga at 2.93 Å"}, "lowest_mixture_of_other_formulas": [{"formula": "TiZn2Ga", "space_group": "P4/mmm", "share_of_atoms": 0.467, "formation_energy_eV_per_atom": -0.374, "structure_is_by_analogy": true}, {"formula": "TiZn2", "space_group": "P6_3/mmc", "share_of_atoms": 0.4, "formation_energy_eV_per_atom": -0.29, "structure_is_from": "the Materials Project"}, {"formula": "Ti5Ga3", "space_group": "I4/mcm", "share_of_atoms": 0.133, "formation_energy_eV_per_atom": -0.507, "structure_is_from": "the Materials Project"}], "energy_above_that_mixture_meV_per_atom": 43}, "structure": {"cell": {"a": 2.927, "b": 4.214, "c": 7.283}, "sites": [["Ti", "1a", 0, 0, 0], ["Ti", "1b", 0, 0.5, 0.4946], ["Zn", "1c", 0.5, 0, 0.3348], ["Zn", "1c", 0.5, 0, 0.666], ["Zn", "1d", 0.5, 0.5, 0.8263], ["Ga", "1d", 0.5, 0.5, 0.1623]], "relaxed_in": "r²SCAN", "before_relaxation": {"source": "a calculated one from the Alexandria database", "space_group": "Pmm2", "cell": {"a": 2.932, "b": 4.269, "c": 7.377}, "sites": [["Ti", "1a", 0, 0, 0], ["Ti", "1b", 0, 0.5, 0.491], ["Zn", "1c", 0.5, 0, 0.3333], ["Zn", "1c", 0.5, 0, 0.6645], ["Zn", "1d", 0.5, 0.5, 0.8249], ["Ga", "1d", 0.5, 0.5, 0.1605]]}}, "notes_on_the_results": {"notes": ["No lower state came from starting with parallel or opposed spins. The first, coarse run had moments, which died in the relaxation."]}, "run_times": {"relaxation_and_ground_state": ["The learned potential PET-MAD, first guess at the structure, which DFT may not use (6 atoms): 11 s on 4 vCPUs (AMD EPYC).", "r²SCAN single point, 11 runs: from 10 s (6 atoms, 336 k-points, light settings) to 23 s (6 atoms, 336 k-points, spin-polarised, light settings) on 4 vCPUs (AMD EPYC), summing to 3.2 min.", "r²SCAN single point (12 atoms, 192 k-points, spin-polarised, light settings): 15 s on 16 vCPUs (AMD EPYC).", "r²SCAN relaxation, 2 runs (6 atoms, 420 k-points, spin-polarised, 5 steps): 15 to 19 s each on 16 vCPUs (AMD EPYC).", "r²SCAN single point with band energies (6 atoms, 504 k-points, bands at 412 k-points): 12 s on 16 vCPUs (AMD EPYC).", "Together these used 30 vCPU-minutes."]}}